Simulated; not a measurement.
{"formula": "Ca2ScTaO6", "space_group": "P2_1/c", "property": "spin–orbit splittings at the band edges", "method": {"name": "r²SCAN with spin–orbit coupling", "program": "dft", "known_error": "In our tests on 11 semiconductors with no atom heavier than tellurium, r²SCAN's split-off energies were typically 5% under the measured ones (in Carrier and Wei, arXiv:cond-mat/0403409), while its gaps are usually too narrow, and its spin splittings have had only one test against measurement (Sakano et al., arXiv:1205.3005)."}, "notes": ["The bands, and so the gap, were made self-consistent with spin–orbit coupling, with no atom moved.", "The crystal has an inversion, which with time reversal keeps every level twofold, so no band's spins are split.", "The remaining notes are on the crystal's structure and ground state.", "In a wide-gap oxide of Ti, V, Nb, Ta, Mo or W, the gap in r²SCAN is typically 0 to 15% below the measured edge of absorption, by our tests."], "caution": "Some of these results are doubtful; see the notes after them.", "structure": {"cell": {"a": 5.487, "b": 5.655, "c": 9.586, "beta": 124.97}, "sites": [["Ca", "4e", 0.2612, 0.0507, 0.7486], ["Sc", "2a", 0, 0, 0], ["Ta", "2d", 0.5, 0, 0.5], ["O", "4e", 0.1598, 0.0337, 0.2573], ["O", "4e", 0.2576, 0.6964, 0.0492], ["O", "4e", 0.3601, 0.2108, 0.0536]], "relaxed_in": "r²SCAN", "starting_structure": "a calculated one from the Materials Project"}, "values": {"r²SCAN_gap_without_the_coupling_eV": 4.34, "r²SCAN_gap_with_the_coupling_eV": 4.28, "valence_top_at": "Γ", "conduction_bottom_at": "Γ", "valence_spin_splitting_meV": 0, "valence_spin_splitting_coefficient_α_eV_Å": 0, "conduction_spin_splitting_meV": 0, "conduction_spin_splitting_coefficient_α_eV_Å": 0}, "ground_state": {"method": "r²SCAN", "program": "dft", "energy_above_hull_meV_per_atom": 0, "magnetic_order": "none"}, "notes_on_the_results": {"notes": ["Without the coupling, the valence edge at Γ has three levels within 94 meV. With it, the second pair of levels there lies 43 meV lower than the first, and the third 143 meV lower. The closest fit to one threefold level has a split-off energy of 97 meV. That doesn't count as a value, since without the coupling another level lies only 65 meV beyond them, and may be among those pairs.", "Without the coupling, the conduction edge at Γ has three levels within 179 meV. With it, the second pair of levels there lies 96 meV higher than the first, and the third 283 meV higher. The closest fit to one threefold level has a split-off energy of 199 meV, with the reverse of the coupling's sign in p orbitals. That doesn't count as a value, since without the coupling another level lies only 250 meV beyond them, and may be among those pairs."]}, "run_times": {"this_property": ["r²SCAN+SOC single point with band energies (20 atoms, 36 k-points, with a search for the band edges over many further k-points): 17 s on 16 vCPUs (AMD EPYC)."]}}